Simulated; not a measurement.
{"formula": "Ag3Al4", "space_group": "R3m", "property": "optical response and colour of a metal", "method": {"name": "r²SCAN", "program": "dft", "known_error": "In our tests on 21 metals, its reflectance near 633 nm missed the measured one by 4 percentage points in the median, but by 19 to 28 in copper, TiN and AuAl₂, and in an earlier test by 38 in VN."}, "notes": ["The spectrum is that of independent particles, without local fields or spin–orbit coupling. The free electrons' damping isn't calculated, but taken as 0.1 eV. The transitions between bands are smeared by 0.1 eV, and their lifetimes, which would smooth peaks and dips, are left out.", "A reflectance is a flat surface's at normal incidence, and the colour is that of its mirror reflection in daylight. They and ε are means over polarisations. The film is free-standing and has that mean ε, and the sunlight is AM1.5G. The sphere is far smaller than the wavelength, and a value for a range is a mean over photon energy. The dip is the lowest clear local minimum from 390 to 750 nm, and its place is only rough.", "r²SCAN puts the filled d bands of Ag too high, so any transitions from them begin too low, in a true metal by some tenths of an eV.", "The lowest plasmon is taken as the first energy at which ε₁ rises through zero with an ε₂ under 2, or under 5 if that zero is sharp. The strongest peak of energy loss can lie far higher. Over 8 eV ε₁ often grazes zero, so the plasmon can be many eV wide, and another zero could have counted. Its energy hasn't been tested against measurement."], "caution": "The crystal's structure or ground state is in some doubt; see the notes after the results.", "values": {"unscreened_plasma_energy_of_free_electrons_eV": 6.39, "polarisation_of_plasmon_and_onset": "none, as they are those of the mean ε", "lowest_plasmon_eV": 12.34, "interband_onset_eV": null, "reflectance_percent": {"450 nm": 83, "550 nm": 82, "633 nm": 80, "650 nm": 81}, "permittivity_at_633_nm": {"ε1": -29, "ε2": 24}, "dip_in_reflectance": {"wavelength_nm": 610, "reflectance_percent": 80}, "interband_ε2": {"0.5 eV": 160, "0.75 eV": 127, "1 eV": 100, "1.25 eV": 57, "1.5 eV": 39, "2 eV": 24, "3 eV": 10, "5 eV": 3.1}, "plasmonic_quality_−ε1/ε2_at_633_nm": 1.2, "colour_CIELAB": {"L*": 92, "a*": -1, "b*": -1, "C*": 1}, "sunlight_absorbed_by_an_opaque_piece_percent": 17, "daylight_through_a_10_nm_film_percent": 13, "width_of_hyperbolic_range_eV": 0.0, "absorption_of_a_small_sphere_in_water_um2_per_um3": {"400 to 700 nm": 6.5, "700 to 1350 nm": 1.6}, "mean_interband_ε2_from_800_to_2500_nm": 92}, "structure": {"cell": {"a": 2.912, "c": 46.988}, "sites": [["Ag", "3a", 0, 0, 0], ["Ag", "3a", 0, 0, 0.1453], ["Ag", "3a", 0, 0, 0.4277], ["Al", "3a", 0, 0, 0.286], ["Al", "3a", 0, 0, 0.5723], ["Al", "3a", 0, 0, 0.7144], ["Al", "3a", 0, 0, 0.8585]], "relaxed_in": "r²SCAN", "starting_structure": "a calculated one from the Alexandria database"}, "ground_state": {"method": "r²SCAN", "program": "dft", "energy_above_hull_meV_per_atom": 22, "magnetic_order": "none"}, "notes_on_the_results": {"notes": ["With the transitions between bands, the lowest plasmon lies at 12.34 eV, where the mean ε₁ rises through zero and ε₂, with the free electrons' part, is 1.0.", "The mean ε₂ of the transitions between bands is already over 1 at 0.3 eV, the lowest energy that is looked at, so no onset is given. A clear window, in which it stays under 1 just above the plasmon, is looked for only where the plasmon lies under 5 eV.", "At 633 nm, by axis, ε is −35 + 22i across c and −16 + 29i along c. Depending on the polarisation, it reflects 85% across c and 71% along c, a contrast of 14 points.", "The absorption of a small sphere of it in water has no strong, clear peak between 0.5 and 5 eV, but rises to 144 μm² per μm³ by 5 eV. The sphere's plasmon needs ε₁ near −3.5 and a small ε₂.", "The remaining notes are on the crystal's structure and ground state.", "Another structure of this formula, one from Alexandria in space group R-3m, lies 8 meV per atom below the crystal."]}, "run_times": {"this_property": ["r²SCAN single point with independent-particle optics (7 atoms, 625 k-points, 70 bands, k·p interpolation between the k-points): 2.1 min on 4 vCPUs (Intel Xeon)."]}}